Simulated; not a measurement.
{"film": "amorphous InGaZnO₄", "defect": "an oxygen vacancy", "method": "Plane-wave PAW DFT in VASP 6.6.1, with the potentials In_d, Ga_d_GW, Zn, O and H, at 450 eV, in a periodic amorphous cell of about 72 metal atoms, made self-consistent at the one k-point (¼, ¼, ¼). Each run begins with a rough one in PBEsol, which in a charged cell gives a BRMIX warning, as it starts from neutral atoms. Every run is a single point at a structure that r²SCAN relaxed in our DFT code, in a cell that a learned potential had quenched. A defect's structure is a minimum from a search about one site. It needn't be the lowest there, nor its charge the stable one. The cell has one defect for about 100 O, and a uniform background cancels any charge. Its O are matched to the perfect film's by the least movement, which also names any vacant site, and a distance from the defect is from the nearest of that site and its H. The O K edge is the absorption of X-rays by one O's 1s electron, in the dipole approximation, as the mean of three polarisations. The cell is made self-consistent, without spin, with a whole 1s electron or half of one taken from that O and from the cell, in the meta-GGA r²SCAN or LAK. With that density held, the empty levels are found at four special k-points. A line's energy is its level, plus the cost in total energy of the whole hole in the same functional, plus one constant for each method, which puts crystalline ZnO's highest peak at 537.6 eV, the median of seven published spectra, which span 1.1 eV. Lines are Gaussians, 1 eV wide at half height, and there are no vibrations or excitations of a second electron. Everything is for 528 to 548 eV. The edge is where the cross-section first reaches 0.25 Mb, the mean energy is weighted by it, and a peak is a maximum that stands out by 3% of the highest. An initial-state shift is the depth of r²SCAN's 1s level with no hole, less the mean in the perfect cell. For that, the levels of the half of the atoms that lie furthest from the defect are aligned with the perfect cell's. The O is the hydroxyl's, or at a vacancy the one within 4 Å whose level the vacancy changes most, up or down. It's compared with the O at the same site of the perfect film. A film's spectrum would be the mean over all its O. The initial-state shifts aren't corrected for the charged defect's periodic images or background. In, Ga and Zn count as bonded to O within 2.65, 2.35 and 2.5 Å, and to H within 2.45, 2.2 and 2.25, and H to O within 1.3.", "film's_making": "The film is modelled by 8 cubic, periodic and stoichiometric cells of 168 atoms, with no surface and no hydrogen of their own. A learned potential cooled each from a melt, at 10 K/ps from 1,900 to 700 K, at no pressure. r²SCAN relaxed the cells to zero pressure, though a cube keeps a shear stress of about 1 GPa, and aged them: it put a vacancy (neutral, and +2) or a proton at each O, or a hydride beside each metal atom, relaxed, undid that and relaxed again, and kept any form that was over 0.04 eV lower with no O–O or metal–metal bond. A wider search can still find lower ones. A sputtered or ALD film isn't made so, and its structure may differ.", "known_errors": "At three sites in r²SCAN with a whole hole, a 3×3×3 mesh in place of the four k-points changed the cross-section by 1% on average, and moved the edge and peaks by at most 0.1 eV, though a faint peak can come or go. No larger cell was tried, and no second code has repeated a spectrum.", "lab_check": "Six measured peaks of crystalline β-Ga₂O₃, In₂O₃ and Mg(OH)₂ were compared with our nearest ones. On the scale that we had fixed beforehand, from the highest peaks of ZnO and MgO, r²SCAN's with a whole hole were 1.0 eV off on average, or 30% of the peaks' spacing, which misses our bar of 15%. That matched different peaks of MgO, so after seeing the spectra we set the scale here on ZnO alone. On it the miss is 0.5 eV (15%) with a whole hole in either functional, which is no fresh test. Half a hole does as well on the oxides, but gives no separate first peak in the hydroxide. The heights weren't checked, and we found no measured spectrum of a film like these or of a defect.", "series": "O K edges: oxygen vacancies in amorphous InGaZnO₄", "cell": {"name": "cell 2, site 83", "atoms_with_no_defect": "In24 Ga24 Zn24 O96", "side_Å": 12.93, "film's_density_g/cm³": 5.84}, "charge": "+2", "metals_about_the_vacant_site_in_the_perfect_film": "InGaZn2", "atoms_within_4_Å_of_the_defect_or_described_below,_by_their_numbers_in_this_cell,_xyz_in_Å": "the vacant site: 0.00 0.00 0.00; Zn 63: -1.48 1.36 -0.91; O 103: 2.24 -0.67 -0.14; Zn 50: 1.57 0.52 -1.67; O 110: -0.26 0.75 -2.27; In 2: 1.02 -2.11 0.61; O 157: -2.55 -0.28 -0.87; O 104: 1.32 1.21 2.19; O 97: -1.17 2.51 0.76; O 73: -0.61 -2.18 1.93; Ga 42: -0.29 2.00 2.25; O 129: 1.76 2.28 -0.94; O 164: 0.00 -3.12 -1.03; In 19: -2.06 -2.31 -1.80; O 124: 1.94 -1.64 2.60; In 12: 2.62 2.49 0.98; O 96: -1.24 1.03 3.47; O 78: 2.37 -0.86 -2.90; O 109: -0.79 -1.76 -3.35; In 23: 1.07 -2.53 -2.78; Ga 37: -0.73 0.05 -3.91", "about_this_form": ["The film doesn't go back once this defect is undone, so its changes include a lasting rearrangement."], "O": "atom 157", "is": "the most changed O within 4 Å", "neighbours_(and_how_many_O_each_metal_has)": "Zn at 1.96 Å (4 O), Ga at 2.03 Å (5 O), In at 2.13 Å (5 O), In at 2.29 Å (6 O)", "from_the_defect_Å": 2.71, "in_the_perfect_film": "Zn at 1.90 Å (5 O), In at 2.04 Å (5 O), In at 2.19 Å (6 O)", "moved_from_there_Å": 0.55, "initial-state_shift_in_r²SCAN_eV": 0.23, "of_which_the_change_from_the_perfect_film_eV": 0.64, "absorption_in_the_perfect_film": {"cross-section_in_Mb_at_every_0.5_eV_from_528_eV": {"r²SCAN, whole hole": "0.00 0.00 0.00 0.00 0.03 0.11 0.24 0.39 0.56 0.77 0.95 0.95 0.83 0.70 0.56 0.45 0.44 0.49 0.57 0.61 0.56 0.58 0.66 0.71 0.69 0.65 0.58 0.50 0.43 0.38 0.36 0.37 0.38 0.38 0.35 0.33 0.32 0.35 0.37 0.38 0.40", "r²SCAN, half a hole": "0.00 0.00 0.00 0.01 0.05 0.13 0.26 0.42 0.59 0.80 1.00 1.04 0.92 0.82 0.67 0.55 0.54 0.60 0.67 0.64 0.63 0.71 0.81 0.82 0.80 0.82 0.77 0.63 0.52 0.46 0.45 0.45 0.46 0.44 0.40 0.38 0.39 0.40 0.42 0.44 0.43", "LAK, whole hole": "0.00 0.00 0.00 0.01 0.05 0.13 0.25 0.40 0.58 0.81 0.96 0.94 0.80 0.66 0.51 0.42 0.42 0.47 0.55 0.58 0.54 0.56 0.63 0.68 0.66 0.62 0.57 0.50 0.44 0.39 0.36 0.36 0.37 0.37 0.34 0.32 0.32 0.34 0.36 0.37 0.39"}, "peaks_in_eV_(and_Mb)": {"r²SCAN, whole hole": "533.2 (0.97), 537.4 (0.61), 539.6 (0.71)", "r²SCAN, half a hole": "533.3 (1.06), 537.0 (0.67), 539.3 (0.83)", "LAK, whole hole": "533.2 (0.97), 537.3 (0.58), 539.6 (0.68)"}, "edge_eV": {"r²SCAN, whole hole": 531.04, "r²SCAN, half a hole": 530.98, "LAK, whole hole": 530.99}, "mean_energy_eV": {"r²SCAN, whole hole": 538.39, "r²SCAN, half a hole": 538.51, "LAK, whole hole": 538.34}}, "absorption_with_the_defect": {"cross-section_in_Mb_at_every_0.5_eV_from_528_eV": {"r²SCAN, whole hole": "0.00 0.00 0.00 0.00 0.01 0.06 0.18 0.30 0.44 0.59 0.78 1.00 1.14 1.04 0.78 0.63 0.57 0.54 0.50 0.46 0.49 0.54 0.50 0.50 0.53 0.53 0.55 0.57 0.60 0.51 0.40 0.34 0.31 0.31 0.35 0.41 0.46 0.49 0.48 0.47 0.51", "r²SCAN, half a hole": "0.00 0.00 0.00 0.00 0.03 0.09 0.22 0.40 0.54 0.60 0.73 0.96 1.14 1.15 1.00 0.84 0.76 0.70 0.61 0.59 0.65 0.63 0.61 0.61 0.59 0.59 0.63 0.72 0.71 0.57 0.46 0.40 0.36 0.37 0.42 0.47 0.53 0.56 0.54 0.55 0.57", "LAK, whole hole": "0.00 0.00 0.00 0.00 0.02 0.08 0.19 0.32 0.50 0.64 0.79 0.97 1.08 0.97 0.74 0.62 0.55 0.51 0.47 0.43 0.47 0.51 0.47 0.48 0.51 0.51 0.51 0.54 0.56 0.49 0.40 0.34 0.31 0.31 0.35 0.40 0.46 0.50 0.48 0.48 0.51"}, "peaks_in_eV_(and_Mb)": {"r²SCAN, whole hole": "534.1 (1.14), 538.4 (0.54), 541.9 (0.60)", "r²SCAN, half a hole": "534.3 (1.17), 538.1 (0.65), 541.7 (0.74)", "LAK, whole hole": "534.0 (1.08), 538.4 (0.51), 541.9 (0.56)"}, "edge_eV": {"r²SCAN, whole hole": 531.28, "r²SCAN, half a hole": 531.09, "LAK, whole hole": 531.26}, "mean_energy_eV": {"r²SCAN, whole hole": 538.65, "r²SCAN, half a hole": 538.71, "LAK, whole hole": 538.62}}, "change_from_the_perfect_film_eV": {"edge": {"r²SCAN, whole hole": 0.23, "r²SCAN, half a hole": 0.11, "LAK, whole hole": 0.27}, "mean energy": {"r²SCAN, whole hole": 0.26, "r²SCAN, half a hole": 0.2, "LAK, whole hole": 0.28}}, "run_times": ["r²SCAN ground state, with core levels and field gradients, in VASP, 2 runs (167 to 168 atoms): 852 to 1,333 s each on 16 vCPUs (AMD EPYC, Intel Xeon).", "r²SCAN single point with a core hole, and its absorption at that density, in VASP, 2 runs (167 to 168 atoms): 3,770 to 4,979 s each on 16 vCPUs (AMD EPYC).", "r²SCAN single point with half a core hole, and its absorption at that density, in VASP, 2 runs (167 to 168 atoms): 1,444 to 2,802 s each on 16 vCPUs (AMD EPYC, Intel Xeon).", "LAK single point with a core hole, and its absorption at that density, in VASP, 2 runs (167 to 168 atoms): 2,172 to 3,922 s each on 16 vCPUs (AMD EPYC).", "LAK ground state, with core levels and field gradients, in VASP, 2 runs (167 to 168 atoms): 508 to 928 s each on 16 vCPUs (AMD EPYC, Intel Xeon)."]}